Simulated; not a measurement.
{"formula": "Na2LaReN4", "space_group": "Pmn2_1", "property": "spin–orbit splittings at the band edges", "method": {"name": "r²SCAN with spin–orbit coupling", "program": "dft", "known_error": "In our tests on 11 semiconductors with no atom heavier than tellurium, r²SCAN's split-off energies were typically 5% under the measured ones (in Carrier and Wei, arXiv:cond-mat/0403409), while its gaps are usually too narrow, and its spin splittings have had only one test against measurement (Sakano et al., arXiv:1205.3005)."}, "notes": ["The bands, and so the gap, were made self-consistent with spin–orbit coupling, with no atom moved.", "Coordinates of k are in the reciprocal axes of the conventional cell.", "The remaining notes are on the crystal's structure and ground state.", "The gap in r²SCAN is typically 20 to 30% too narrow, by our tests."], "structure": {"cell": {"a": 7.184, "b": 6.731, "c": 5.608}, "sites": [["Na", "4b", 0.2424, 0.1481, 0], ["La", "2a", 0, 0.3728, 0.4927], ["Re", "2a", 0, 0.6826, 0.0234], ["N", "2a", 0, 0.4175, 0.9546], ["N", "2a", 0, 0.6923, 0.3441], ["N", "4b", 0.2122, 0.8018, 0.9183]], "relaxed_in": "r²SCAN", "starting_structure": "a calculated one from the Alexandria database"}, "values": {"r²SCAN_gap_without_the_coupling_eV": 2.86, "r²SCAN_gap_with_the_coupling_eV": 2.81, "valence_top_at": "near k = (0, 0.33, 0)", "conduction_bottom_at": "near k = (0.5, 0.25, 0.33)", "valence_spin_splitting_meV": 2, "conduction_spin_splitting_meV": 84}, "ground_state": {"method": "r²SCAN", "program": "dft", "energy_above_hull_meV_per_atom": 0, "magnetic_order": "none"}, "notes_on_the_results": {"notes": ["Without the coupling, neither edge is a threefold level that lies clear of the other bands, so no split-off energy is given.", "Spins at the valence edge: the band's two branches lie 2.0 meV apart. The edge lies 0.156 Å⁻¹ from the zone-boundary point k = (0, 0.5, 0), where time reversal makes them meet, and 27 meV higher than the band there. That is more than the splitting, so the edge has been moved by something else, and no linear coefficient describes it.", "Spins at the conduction edge: the band's two branches lie 84 meV apart, with their spins along [1 0 0]. The edge is a valley away from the k-points at which time reversal makes them meet, so it has no linear coefficient. Of such points the band comes nearest to the edge at the zone-boundary point k = (0, 0.5, 0), 33 meV higher, near which its branches part by 2αk, with α of 0.07 eV Å along [1 0 0] and next to nothing across it."]}, "run_times": {"this_property": ["r²SCAN+SOC single point with band energies (16 atoms, 36 k-points, with a search for the band edges over many further k-points): 80 s on 16 vCPUs (Intel Xeon)."]}}